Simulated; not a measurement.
{"formula": "C32H18F4", "space_group": "P-1", "property": "refractive index and optical absorption", "method": {"name": "r²SCAN+rVV10 by independent particles, moved to HSE06's gap, without excitons, local fields, phonons or spin–orbit coupling", "program": "dft", "known_error": "In our tests on three crystals of molecules or rare-gas atoms the refractive index was 6 to 9% too high, partly because their relaxed cells are denser than the measured ones."}, "notes": ["Local fields, which are strong in a molecule or a molecular ion, would lower the index most along its bonds, and can halve the birefringence.", "The onsets rest on HSE06's gap, which is too narrow in such crystals, and leave out excitons, which lower a real edge and so take back much of that error, or reverse it. In our two tests, that gap lay 0.3 and 0.4 eV above the measured edge of absorption.", "Coordinates of k are in the reciprocal axes of the conventional cell.", "The remaining notes are on the crystal's structure and ground state.", "In a crystal of molecules, the gap in r²SCAN+rVV10 was typically 35 to 45% narrower than by G₀W₀ in our tests."], "values": {"refractive_index_at_long_wavelengths": 1.96, "electronic_permittivity": 3.86, "refractive_index_at_589_nm": 2.14, "refractive_index_at_589_nm_by_polarisation": {"at 46° from b": 1.59, "at 35° from c": 1.99, "at 43° from a": 2.69}, "birefringence_at_long_wavelengths": 0.773, "birefringence_at_589_nm": 1.107, "abbe_number": null, "onset_of_direct_absorption_at_1_per_μm_eV": 2.74, "onset_above_band_gap_eV": 0.16, "onset_of_direct_absorption_at_10_per_μm_eV": 2.82, "direct_absorption_at_589_nm_per_μm": 0, "efficiency_of_an_ideal_solar_cell_0.5_μm_thick_by_direct_absorption_percent": 7.5}, "structure": {"cell": {"a": 5.742, "b": 9.026, "c": 10.723, "alpha": 104.22, "beta": 100.84, "gamma": 99.96}, "sites": [["C", "2i", 0.003, 0.3501, 0.1164], ["C", "2i", 0.0047, 0.2537, 0.4854], ["C", "2i", 0.0443, 0.5859, 0.3056], ["C", "2i", 0.0886, 0.2241, 0.0535], ["C", "2i", 0.1046, 0.6386, 0.4445], ["C", "2i", 0.1197, 0.347, 0.765], ["C", "2i", 0.1418, 0.4571, 0.2365], ["C", "2i", 0.1739, 0.1938, 0.5563], ["C", "2i", 0.2225, 0.2375, 0.6951], ["C", "2i", 0.3155, 0.203, 0.1086], ["C", "2i", 0.3299, 0.0902, 0.5121], ["C", "2i", 0.3533, 0.0219, 0.385], ["C", "2i", 0.3696, 0.4341, 0.2911], ["C", "2i", 0.4019, 0.1496, 0.7457], ["C", "2i", 0.4554, 0.3088, 0.2276], ["C", "2i", 0.4746, 0.0672, 0.6236], ["H", "2i", 0.0225, 0.8577, 0.039], ["H", "2i", 0.0381, 0.78, 0.6221], ["H", "2i", 0.1759, 0.6368, 0.9268], ["H", "2i", 0.1642, 0.3813, 0.8725], ["H", "2i", 0.2321, 0.5881, 0.4991], ["H", "2i", 0.243, 0.0383, 0.2978], ["H", "2i", 0.3835, 0.1055, 0.0592], ["H", "2i", 0.3665, 0.7062, 0.73], ["H", "2i", 0.4835, 0.5177, 0.3821], ["F", "2i", 0.294, 0.0404, 0.8014], ["F", "2i", 0.4045, 0.7567, 0.1553]], "relaxed_in": "r²SCAN+rVV10", "starting_structure": "a measured one from the Crystallography Open Database"}, "ground_state": {"method": "r²SCAN+rVV10", "program": "dft", "energy_above_hull_meV_per_atom": 193, "magnetic_order": "none"}, "notes_on_the_results": {"notes": ["Every transition is moved up by 0.60 eV, which makes the least direct gap 2.74 eV, as in HSE06. The band gap in HSE06 is 2.58 eV, and without phonons nothing is absorbed between the two.", "The transition across r²SCAN+rVV10's least direct gap, at the zone-boundary point k = (0, 0.5, 0), is weak: its Kane energy 2|p|²/m is 0.53 eV, as a mean over polarisations. The first transition at that point whose mean Kane energy is 1 eV or more lies 0.53 eV higher. But absorption is strong just above that gap, so the transition across the least direct gap doesn't describe the edge.", "Some polarisation reaches 1 per μm at 2.74 eV, and at 3.69 eV all of them do, a spread of 0.95 eV. The first polarisation lies at 39° from a and the last at 25° from c, 84° apart.", "Up to 10 eV, the mean ε₂, smoothed by 0.1 eV, has peaks of 5.8 at 3.3 eV, 3.9 at 5.0 eV and 3.6 at 6.1 eV.", "The mean index rises by 0.2494 from 656 to 486 nm, for an Abbe number of 4.6, which doesn't count, since the crystal absorbs at or near those wavelengths.", "Sunlight (AM1.5G) offers 5.3 mA/cm² above the band gap of 2.58 eV, of which a film 500 nm thick on a mirror, with no reflection at its front, absorbs 3.6 by direct transitions. With only the radiative loss of a perfect absorber with that gap, a film's efficiency would be 7.5%.", "The remaining notes are on the crystal's structure and ground state.", "Its volume ends 6% smaller than in the measured structure from which it began. The calculation leaves out thermal and zero-point expansion."]}, "run_times": {"this_property": ["HSE06 single point with band energies (54 atoms, 24 k-points, bands at 4 k-points): 31 s on 32 vCPUs (Intel Xeon).", "r²SCAN+rVV10 single point with independent-particle optics (54 atoms, 40 k-points, 20-point k-mesh for the optics, 214 bands, k·p interpolation between the k-points): 29 s on 16 vCPUs (AMD EPYC).", "r²SCAN+rVV10 single point with independent-particle optics (54 atoms, 40 k-points, 1 k-point for the optics, 70 empty bands): 22 s on 16 vCPUs (AMD EPYC).", "Together these used 30 vCPU-minutes."]}}